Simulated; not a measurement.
{"property": "core-level binding energies and their shifts (XPS)", "surface": "bare C54-TiSi₂(001)", "species": "PH3 (phosphine), adsorbed whole. Its P is bonded to 1 Ti of the surface.", "structure_from": "r²SCAN+rVV10 in our DFT code relaxed it, after a search with a learned potential. It's the lowest structure found in which the adsorbate stays whole, but the search also met a lower product of a reaction. In that functional it lies at -1.13 eV from the clean slab and the free adsorbate.", "series": ["Core levels after adsorption of the hydrides of Si, P, S and Cl on bare C54-TiSi₂(001), changing the element", "Core levels after adsorption of the hydrides of group 15 on bare C54-TiSi₂(001), changing the element", "Core levels after adsorption of the compounds MH3 on bare C54-TiSi₂(001), changing the central atom M", "Core levels after adsorption of PH3 on bare silicides and aluminides, changing the compound"], "slab": "The slab was cut from the bulk crystal, with 4 atomic layers. The lowest 2 are held at the bulk's places. Here its cell has 32 Ti, 64 Si, P and 3 H in all, on 1.57 nm², which makes 0.64 of the added species per nm². This four-layer slab takes a slight (2×1) distortion, which is calculated and not a measured one. The clean face is metastable, as a rearranged form of a slab of 96 atoms lies about 1.1 eV lower in r²SCAN+rVV10.", "definition": "A binding energy is the energy that takes one electron out of that atom's core shell, with the other electrons relaxed and the nuclei held, as in the main line of an X-ray photoelectron spectrum (XPS). It counts from the Fermi level. For a shift from a gas, the clean face's work function is added. A shift is this line less the other, so that a positive one is a higher binding energy. Its initial-state part is the change in the depth of the shell's Kohn–Sham level without a hole, and its final-state part is the rest, which is negative where the hole is better screened. Satellites, multiplets and vibrations are left out.", "method": "Plane-wave PAW DFT in VASP 6.6.1, in r²SCAN, RPBE and PBEsol, all on that one structure, with a cutoff of 450 eV, real-space projectors, Gaussian smearing of 0.15 eV, a Γ-centred 3×3 mesh, and the Coulomb kernel cut off across the vacuum. The PAW files are Ti_sv, Si_GW, P_GW and H. Each energy is the difference of two self-consistent total energies, with and without the hole (ΔSCF). The hole is spherical and has no spin, and the rest of the core is frozen. The runs have no spin. The electron goes to the Fermi level. Our own classical correction, for a charge and its mirror image with the calculated dipole, takes out the repulsion of the hole's periodic images. Charges are Bader's, from critic2, and count the hole's own. They're only a rough guide to a shift, since a hole makes its atom's basin swell, and the border between two atoms of one element moves easily. So a species' gain of Bader electrons overstates what the hole draws from the slab, most of all where its atom is bonded to the surface. A bond here is a distance within about 0.4 Å of the sum of two covalent radii.", "scale": "The calculation gives only differences, so each functional is made to match one measured line of each element, which no shift depends on: P 2p3/2 at 137.04 eV in PH3 gas (our estimate from the 136.87 eV of Perry et al., 1974, on a later calibration); Ti 2p3/2 at 453.8 eV from the Fermi level in titanium (as given by the X-Ray Data Booklet); Si 2p3/2 at 107.1 eV in SiH4 gas (our estimate from the 107.3 eV that Ozaki et al., 2016 give for Si 2p, which we take for the doublet's centre).", "known_errors": "Our lab check was on faces of metals, clean and with atoms or small molecules. r²SCAN missed 19 measured shifts of the substrate's own top atoms by 0.07 eV on average, or 20% of their mean size (RPBE by 0.06 eV and PBEsol by 0.06 eV), and by 0.1 at most, and had the right sign in 15 of the 15 of 0.2 eV or more. It missed 34 binding energies by 0.20 eV on average, or 0.05% (RPBE by 0.26 eV and PBEsol by 0.27 eV), and by 0.7 at most. In a change of those from one species or surface to another it missed by 0.29 eV, or 23% of the changes' mean size. That met our own marks. It had no case like this one, with such a species on this sort of substrate, so these values' errors may be larger. The scale of Ti is set in a metallic crystal, and carries over to other materials less well. On such scales r²SCAN's binding energies of gases were off from measurements by -0.1 to +0.1 eV for Sn, -1.2 to -0.3 eV for Ti, -1.1 to -0.3 eV for Cr, +0.3 to +0.4 eV for Fe and +0.2 to +0.9 eV for Co (at most 0.3%), and no other element was tested. A distance between such a line and another element's has that error too, and shifts between like compounds should be surer. On the molecules by which we chose the PAW files, r²SCAN's shifts differed on average from those of all-electron PySCF, whose whole core relaxes, by 0.25 eV for P (7%; 6 molecules; 0.10 eV in the final-state part alone), 0.09 eV for Ti (3%; 3 molecules; 0.10 eV in the final-state part alone) and 0.18 eV for Si (7%; 6 molecules; 0.11 eV in the final-state part alone). In tests on Al, Cu or Ru, a line moved by 0.02 eV on average and 0.07 at most with the holes twice as far apart, at the same coverage (6 holes, in PBEsol); by 0.01 eV on average and 0.02 at most with a finer k-mesh (6 holes, in PBEsol); by 0.04 eV on average and 0.14 at most with a cutoff of 600 eV and exact projectors (6 holes, in r²SCAN). At the top of a tall species the holes' distance moved one by 0.11 eV. No thicker slab of a metal was tested. No shift of a surface species from a free molecule was checked against measurements, and such a one also has the error of the face's vacuum level. The lines are for this coverage, and include the field of the species in the other cells. In three PBEsol tests outside metals, a quarter of the coverage moved a line by 0.14 to 0.37 eV, or 14 to 27% of the species' change to the vacuum level. A line also depends on its structure: bonds 0.02 Å shorter moved one molecule's Hf 4f by 0.22 eV.", "substrate": {"about": "Its own lines are of a hole in a supercell of 108 atoms of the bulk crystal, at the slab's calculated lattice. The scales' crystals have lattices of their own, so even a pure metal's line can differ a little from the one that sets its scale.", "binding_energy_eV": {"Ti 2p3/2": {"r²SCAN": 453.35, "RPBE": 453.39, "PBEsol": 453.36}, "Si 2p3/2": {"r²SCAN": 98.97, "RPBE": 99.08, "PBEsol": 99.16}}, "clean_face's_work_function_eV": {"r²SCAN": 3.76, "RPBE": 3.66, "PBEsol": 3.84}, "work_function_with_the_species_in_r²SCAN_eV": 3.49}, "lines": [{"line": "P 2p3/2", "atom": "P1", "which_is": "P in PH3, bonded to 3 H, and to Ti of the surface", "atoms_like_it_with_itself": 1, "bond_lengths_ang": {"H": [1.41, 1.41, 1.42], "surface Ti": [2.58]}, "height_over_the_clean_face's_outermost_heavy_atom_ang": 2.5, "binding_energy_eV": {"r²SCAN": 131.12, "RPBE": 131.05, "PBEsol": 131.03}, "shifts": [{"from": "free PH3's P bonded to 3 H", "eV": {"r²SCAN": -2.16, "RPBE": -2.33, "PBEsol": -2.17}, "initial-state_part_in_r²SCAN_eV": 0.99, "final-state_part_in_r²SCAN_eV": -3.15}], "in_r²SCAN": {"bader_charge_without_and_with_the_hole_e": [1.36, 0.16], "species'_gain_of_bader_electrons_with_the_hole": 0.71, "correction_for_the_hole's_images_already_included_eV": -0.01}}, {"line": "Ti 2p3/2", "atom": "Ti2", "which_is": "surface Ti bonded to 8 Si, and to P of the species", "atoms_like_it_with_itself": 1, "bond_lengths_ang": {"Si": "2.54 to 2.88", "species P": [2.58]}, "height_over_the_clean_face's_outermost_heavy_atom_ang": 0.0, "binding_energy_eV": {"r²SCAN": 453.7, "RPBE": 453.72, "PBEsol": 453.69}, "shifts": [{"from": "the substrate's own line", "eV": {"r²SCAN": 0.35, "RPBE": 0.32, "PBEsol": 0.33}, "initial-state_part_in_r²SCAN_eV": 0.63, "final-state_part_in_r²SCAN_eV": -0.28}], "in_r²SCAN": {"bader_charge_without_and_with_the_hole_e": [1.25, 0.84], "correction_for_the_hole's_images_already_included_eV": 0.0}}], "agreement_of_the_functionals": {"shifts_whose_sign_they_agree_on": 2, "shifts_whose_sign_they_disagree_on": 0, "their_mean_span": "0.10 eV, or 8% of the shifts' mean size"}, "clean_face's_top_atoms'_binding_energies_in_r²SCAN_eV": ["Ti bonded to 8 Si, 0.1 Å deep: 453.74", "Ti bonded to 10 Si, 2.2 Å deep: 453.35", "Ti bonded to 10 Si, 2.1 Å deep: 453.68"], "structure": {"about": "In Å, with z along the outward normal. The atoms with lines are numbered, and the rest of the species and the slab's nearest atoms follow.", "cell_ang": [[12.547, 0.0, 0.0], [-1.763, 12.492, 0.0], [0.0, 0.0, 20.0]], "atoms": ["P1 0.00 0.00 0.00", "Ti2 0.01 0.01 -2.58", "H 1.06 0.56 0.76", "H -1.05 0.65 0.69", "H -0.06 -1.24 0.68", "Si 0.41 -1.30 -4.71", "Si -0.53 1.33 -4.74", "Si -0.88 2.46 -2.61", "Si -1.89 -1.92 -2.56", "Si 2.68 -0.70 -2.62", "Si -2.77 0.48 -2.56", "Si 0.84 -2.68 -2.54", "Si 1.64 2.38 -2.63", "Ti 2.16 0.84 -4.66", "Ti -2.32 -0.72 -4.76"]}, "run_times": ["the ground state of a slab in VASP, in PBEsol and then RPBE and then r²SCAN (100 atoms): 2,715 s on 16 vCPUs (AMD EPYC).", "a core hole of a slab in VASP, in PBEsol and then RPBE and then r²SCAN, 2 runs (100 atoms): 2,133 to 3,222 s each on 16 vCPUs (Intel Xeon)."]}